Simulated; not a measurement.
{"series": "A radical breaks one of a surface atom's bonds (the etchant: Br; the atom's end groups: Cl₃; the atom's bonds to the solid: 1; the atom that the radical attacks: the reacting one; the earlier steps: 2 × Cl₂; the kind of bond: one to the solid)", "what_changes": "the surface and its site", "about": "These values are gathered from the members' own records, and the series may have further members that aren't given here. A pair of members is compared in the methods that have both. The methods disagree on it if two put it in opposite orders, each by more than any stated margin, and it's otherwise too close to tell if one is within that margin. Signs are counted likewise. A percentage is null where the mean size is within the margin. Agreement between methods doesn't show that they're right.", "quantities": [{"quantity": "the barrier from the lowest earlier minimum on the surface to the saddle, in eV", "methods_and_checks": ["Plane-wave PAW DFT on slabs in the DFT code, with no zero-point terms. A learned potential proposed the structures, r²SCAN+rVV10 converged them, and any other method is a single point on those. For five abstractions of H from silanes and germane by H or Br atoms in the gas, whose measured activation energies are 0.03 to 0.22 eV, r²SCAN+rVV10 and HSE06-D3(BJ) gave no barrier, and CCSD(T) on r²SCAN+rVV10's paths was 67% too low, so all missed our mark. The highest step of one atom's removal didn't predict the measured activation energies of eight whole etches of Si and SiO₂, and missed our mark. Three of those, all by halogens or their atoms, had a stage for which no path to a stable product was found, and the other five were off by 0.8 eV on average (about 80%). RPBE has no dispersion term, so can put a state that dispersion binds, as it does a large adsorbed molecule, far too high. The methods' agreement is therefore also counted without it. A value “on a cluster” is a hybrid's on the slab, corrected to the named method on a cluster that is cut from it, and so isn't independent of that hybrid's."], "members": [{"member": "Ge(100)-(2×1), with one Cl on each dimer atom; site 1; (*Ge)GeCl₃; bond to *Ge (a back bond)", "note": "Its own record lists a doubt. Earlier steps left its group in a pit, and the value includes the relief of any strain there. Its layer is crowded, and the value includes that strain or its relief. Its path was found by leading the etchant in along one line, and a free one may react elsewhere first.", "r²SCAN+rVV10": 0.45, "HSE06-D3(BJ)": 0.56, "rev-vdW-DF2": 0.3, "RPBE": 0.5, "ωB97M-V on a cluster": 0.62}, {"member": "Si(100)-(2×1), with one Cl on each dimer atom; site 1; (*Si)SiCl₃; bond to *Si (a back bond)", "note": "Its own record lists a doubt. Earlier steps left its group in a pit, and the value includes the relief of any strain there. Its layer is crowded, and the value includes that strain or its relief.", "r²SCAN+rVV10": 0.59, "CCSD(T) on a cluster": 0.82, "HSE06-D3(BJ)": 0.78, "rev-vdW-DF2": 0.48, "RPBE": 0.62, "ωB97M-V on a cluster": 0.81}], "agreement": {"margin": 0.03, "all methods but RPBE and ωB97M-V on a cluster and CCSD(T) on a cluster": {"on_each_member's_sign": {"agree": 2, "disagree": 0}, "on_each_pair's_order": {"agree": 1, "disagree": 0}}, "all methods": {"on_each_member's_sign": {"agree": 2, "disagree": 0}, "on_each_pair's_order": {"agree": 1, "disagree": 0}}, "HSE06-D3(BJ) against r²SCAN+rVV10": {"on_each_member's_sign": {"agree": 2, "disagree": 0}, "on_each_pair's_order": {"agree": 1, "disagree": 0}, "mean_difference": 0.15, "mean_absolute_difference_as_percent_of_the_mean_size": 28.8, "mean_absolute_difference_in_changes_between_members_as_percent_of_their_mean_size": 57.1}, "rev-vdW-DF2 against r²SCAN+rVV10": {"on_each_member's_sign": {"agree": 2, "disagree": 0}, "on_each_pair's_order": {"agree": 1, "disagree": 0}, "mean_difference": -0.13, "mean_absolute_difference_as_percent_of_the_mean_size": 25.0, "mean_absolute_difference_in_changes_between_members_as_percent_of_their_mean_size": 28.6}, "RPBE against r²SCAN+rVV10": {"on_each_member's_sign": {"agree": 2, "disagree": 0}, "on_each_pair's_order": {"agree": 1, "disagree": 0}, "mean_difference": 0.04, "mean_absolute_difference_as_percent_of_the_mean_size": 7.7, "mean_absolute_difference_in_changes_between_members_as_percent_of_their_mean_size": 14.3}, "ωB97M-V on a cluster against r²SCAN+rVV10": {"on_each_member's_sign": {"agree": 2, "disagree": 0}, "on_each_pair's_order": {"agree": 1, "disagree": 0}, "mean_difference": 0.195, "mean_absolute_difference_as_percent_of_the_mean_size": 37.5, "mean_absolute_difference_in_changes_between_members_as_percent_of_their_mean_size": 35.7}}}, {"quantity": "the largest rise on the whole way from the reactants to the products, any desorption included, in eV", "methods_and_checks": ["Plane-wave PAW DFT on slabs in the DFT code, with no zero-point terms. A learned potential proposed the structures, r²SCAN+rVV10 converged them, and any other method is a single point on those. For five abstractions of H from silanes and germane by H or Br atoms in the gas, whose measured activation energies are 0.03 to 0.22 eV, r²SCAN+rVV10 and HSE06-D3(BJ) gave no barrier, and CCSD(T) on r²SCAN+rVV10's paths was 67% too low, so all missed our mark. The highest step of one atom's removal didn't predict the measured activation energies of eight whole etches of Si and SiO₂, and missed our mark. Three of those, all by halogens or their atoms, had a stage for which no path to a stable product was found, and the other five were off by 0.8 eV on average (about 80%). RPBE has no dispersion term, so can put a state that dispersion binds, as it does a large adsorbed molecule, far too high. The methods' agreement is therefore also counted without it. A value “on a cluster” is a hybrid's on the slab, corrected to the named method on a cluster that is cut from it, and so isn't independent of that hybrid's."], "members": [{"member": "Ge(100)-(2×1), with one Cl on each dimer atom; site 1; (*Ge)GeCl₃; bond to *Ge (a back bond)", "note": "Its own record lists a doubt. Earlier steps left its group in a pit, and the value includes the relief of any strain there. Its layer is crowded, and the value includes that strain or its relief. Its path was found by leading the etchant in along one line, and a free one may react elsewhere first.", "r²SCAN+rVV10": 0.45, "HSE06-D3(BJ)": 0.56, "rev-vdW-DF2": 0.3, "RPBE": 0.5, "ωB97M-V on a cluster": 0.62}, {"member": "Si(100)-(2×1), with one Cl on each dimer atom; site 1; (*Si)SiCl₃; bond to *Si (a back bond)", "note": "Its own record lists a doubt. Earlier steps left its group in a pit, and the value includes the relief of any strain there. Its layer is crowded, and the value includes that strain or its relief.", "r²SCAN+rVV10": 0.59, "CCSD(T) on a cluster": 0.82, "HSE06-D3(BJ)": 0.78, "rev-vdW-DF2": 0.48, "RPBE": 0.62, "ωB97M-V on a cluster": 0.81}], "agreement": {"margin": 0.03, "all methods but RPBE and ωB97M-V on a cluster and CCSD(T) on a cluster": {"on_each_member's_sign": {"agree": 2, "disagree": 0}, "on_each_pair's_order": {"agree": 1, "disagree": 0}}, "all methods": {"on_each_member's_sign": {"agree": 2, "disagree": 0}, "on_each_pair's_order": {"agree": 1, "disagree": 0}}, "HSE06-D3(BJ) against r²SCAN+rVV10": {"on_each_member's_sign": {"agree": 2, "disagree": 0}, "on_each_pair's_order": {"agree": 1, "disagree": 0}, "mean_difference": 0.15, "mean_absolute_difference_as_percent_of_the_mean_size": 28.8, "mean_absolute_difference_in_changes_between_members_as_percent_of_their_mean_size": 57.1}, "rev-vdW-DF2 against r²SCAN+rVV10": {"on_each_member's_sign": {"agree": 2, "disagree": 0}, "on_each_pair's_order": {"agree": 1, "disagree": 0}, "mean_difference": -0.13, "mean_absolute_difference_as_percent_of_the_mean_size": 25.0, "mean_absolute_difference_in_changes_between_members_as_percent_of_their_mean_size": 28.6}, "RPBE against r²SCAN+rVV10": {"on_each_member's_sign": {"agree": 2, "disagree": 0}, "on_each_pair's_order": {"agree": 1, "disagree": 0}, "mean_difference": 0.04, "mean_absolute_difference_as_percent_of_the_mean_size": 7.7, "mean_absolute_difference_in_changes_between_members_as_percent_of_their_mean_size": 14.3}, "ωB97M-V on a cluster against r²SCAN+rVV10": {"on_each_member's_sign": {"agree": 2, "disagree": 0}, "on_each_pair's_order": {"agree": 1, "disagree": 0}, "mean_difference": 0.195, "mean_absolute_difference_as_percent_of_the_mean_size": 37.5, "mean_absolute_difference_in_changes_between_members_as_percent_of_their_mean_size": 35.7}}}, {"quantity": "the saddle's energy from the gas, in eV", "methods_and_checks": ["Plane-wave PAW DFT on slabs in the DFT code, with no zero-point terms. A learned potential proposed the structures, r²SCAN+rVV10 converged them, and any other method is a single point on those. For five abstractions of H from silanes and germane by H or Br atoms in the gas, whose measured activation energies are 0.03 to 0.22 eV, r²SCAN+rVV10 and HSE06-D3(BJ) gave no barrier, and CCSD(T) on r²SCAN+rVV10's paths was 67% too low, so all missed our mark. The highest step of one atom's removal didn't predict the measured activation energies of eight whole etches of Si and SiO₂, and missed our mark. Three of those, all by halogens or their atoms, had a stage for which no path to a stable product was found, and the other five were off by 0.8 eV on average (about 80%). RPBE has no dispersion term, so can put a state that dispersion binds, as it does a large adsorbed molecule, far too high. The methods' agreement is therefore also counted without it. A value “on a cluster” is a hybrid's on the slab, corrected to the named method on a cluster that is cut from it, and so isn't independent of that hybrid's."], "members": [{"member": "Ge(100)-(2×1), with one Cl on each dimer atom; site 1; (*Ge)GeCl₃; bond to *Ge (a back bond)", "note": "Its own record lists a doubt. Earlier steps left its group in a pit, and the value includes the relief of any strain there. Its layer is crowded, and the value includes that strain or its relief. Its path was found by leading the etchant in along one line, and a free one may react elsewhere first.", "r²SCAN+rVV10": 0.14, "HSE06-D3(BJ)": 0.29, "rev-vdW-DF2": -0.06, "RPBE": 0.48, "ωB97M-V on a cluster": 0.43}, {"member": "Si(100)-(2×1), with one Cl on each dimer atom; site 1; (*Si)SiCl₃; bond to *Si (a back bond)", "note": "Its own record lists a doubt. Earlier steps left its group in a pit, and the value includes the relief of any strain there. Its layer is crowded, and the value includes that strain or its relief.", "r²SCAN+rVV10": 0.27, "CCSD(T) on a cluster": 0.64, "HSE06-D3(BJ)": 0.49, "rev-vdW-DF2": 0.1, "RPBE": 0.59, "ωB97M-V on a cluster": 0.59}], "agreement": {"margin": 0.03, "all methods but RPBE and ωB97M-V on a cluster and CCSD(T) on a cluster": {"on_each_member's_sign": {"agree": 1, "disagree": 1}, "on_each_pair's_order": {"agree": 1, "disagree": 0}}, "all methods": {"on_each_member's_sign": {"agree": 1, "disagree": 1}, "on_each_pair's_order": {"agree": 1, "disagree": 0}}, "HSE06-D3(BJ) against r²SCAN+rVV10": {"on_each_member's_sign": {"agree": 2, "disagree": 0}, "on_each_pair's_order": {"agree": 1, "disagree": 0}, "mean_difference": 0.185, "mean_absolute_difference_as_percent_of_the_mean_size": 90.2, "mean_absolute_difference_in_changes_between_members_as_percent_of_their_mean_size": 53.8}, "rev-vdW-DF2 against r²SCAN+rVV10": {"on_each_member's_sign": {"agree": 1, "disagree": 1}, "on_each_pair's_order": {"agree": 1, "disagree": 0}, "mean_difference": -0.185, "mean_absolute_difference_as_percent_of_the_mean_size": 90.2, "mean_absolute_difference_in_changes_between_members_as_percent_of_their_mean_size": 23.1}, "RPBE against r²SCAN+rVV10": {"on_each_member's_sign": {"agree": 2, "disagree": 0}, "on_each_pair's_order": {"agree": 1, "disagree": 0}, "mean_difference": 0.33, "mean_absolute_difference_as_percent_of_the_mean_size": 161.0, "mean_absolute_difference_in_changes_between_members_as_percent_of_their_mean_size": 15.4}, "ωB97M-V on a cluster against r²SCAN+rVV10": {"on_each_member's_sign": {"agree": 2, "disagree": 0}, "on_each_pair's_order": {"agree": 1, "disagree": 0}, "mean_difference": 0.305, "mean_absolute_difference_as_percent_of_the_mean_size": 148.8, "mean_absolute_difference_in_changes_between_members_as_percent_of_their_mean_size": 23.1}}}, {"quantity": "the adsorption energy, in eV", "methods_and_checks": ["Plane-wave PAW DFT on slabs in the DFT code, with no zero-point terms. A learned potential proposed the structures, r²SCAN+rVV10 converged them, and any other method is a single point on those. For five abstractions of H from silanes and germane by H or Br atoms in the gas, whose measured activation energies are 0.03 to 0.22 eV, r²SCAN+rVV10 and HSE06-D3(BJ) gave no barrier, and CCSD(T) on r²SCAN+rVV10's paths was 67% too low, so all missed our mark. The highest step of one atom's removal didn't predict the measured activation energies of eight whole etches of Si and SiO₂, and missed our mark. Three of those, all by halogens or their atoms, had a stage for which no path to a stable product was found, and the other five were off by 0.8 eV on average (about 80%). RPBE has no dispersion term, so can put a state that dispersion binds, as it does a large adsorbed molecule, far too high. The methods' agreement is therefore also counted without it. A value “on a cluster” is a hybrid's on the slab, corrected to the named method on a cluster that is cut from it, and so isn't independent of that hybrid's."], "members": [{"member": "Ge(100)-(2×1), with one Cl on each dimer atom; site 1; (*Ge)GeCl₃; bond to *Ge (a back bond)", "note": "Its own record lists a doubt. Earlier steps left its group in a pit, and the value includes the relief of any strain there. Its layer is crowded, and the value includes that strain or its relief.", "r²SCAN+rVV10": -0.31, "HSE06-D3(BJ)": -0.28, "rev-vdW-DF2": -0.36, "RPBE": -0.02, "ωB97M-V on a cluster": -0.19}, {"member": "Si(100)-(2×1), with one Cl on each dimer atom; site 1; (*Si)SiCl₃; bond to *Si (a back bond)", "note": "Its own record lists a doubt. Earlier steps left its group in a pit, and the value includes the relief of any strain there. Its layer is crowded, and the value includes that strain or its relief.", "r²SCAN+rVV10": -0.33, "CCSD(T) on a cluster": -0.18, "HSE06-D3(BJ)": -0.29, "rev-vdW-DF2": -0.38, "RPBE": -0.03, "ωB97M-V on a cluster": -0.22}], "agreement": {"margin": 0.03, "all methods but RPBE and ωB97M-V on a cluster and CCSD(T) on a cluster": {"on_each_member's_sign": {"agree": 2, "disagree": 0}, "on_each_pair's_order": {"agree": 0, "disagree": 0, "too_close_to_tell": 1}}, "all methods": {"on_each_member's_sign": {"agree": 0, "disagree": 0, "too_close_to_tell": 2}, "on_each_pair's_order": {"agree": 0, "disagree": 0, "too_close_to_tell": 1}}, "HSE06-D3(BJ) against r²SCAN+rVV10": {"on_each_member's_sign": {"agree": 2, "disagree": 0}, "on_each_pair's_order": {"agree": 0, "disagree": 0, "too_close_to_tell": 1}, "mean_difference": 0.035, "mean_absolute_difference_as_percent_of_the_mean_size": 10.9, "mean_absolute_difference_in_changes_between_members_as_percent_of_their_mean_size": null}, "rev-vdW-DF2 against r²SCAN+rVV10": {"on_each_member's_sign": {"agree": 2, "disagree": 0}, "on_each_pair's_order": {"agree": 0, "disagree": 0, "too_close_to_tell": 1}, "mean_difference": -0.05, "mean_absolute_difference_as_percent_of_the_mean_size": 15.6, "mean_absolute_difference_in_changes_between_members_as_percent_of_their_mean_size": null}, "RPBE against r²SCAN+rVV10": {"on_each_member's_sign": {"agree": 0, "disagree": 0, "too_close_to_tell": 2}, "on_each_pair's_order": {"agree": 0, "disagree": 0, "too_close_to_tell": 1}, "mean_difference": 0.295, "mean_absolute_difference_as_percent_of_the_mean_size": 92.2, "mean_absolute_difference_in_changes_between_members_as_percent_of_their_mean_size": null}, "ωB97M-V on a cluster against r²SCAN+rVV10": {"on_each_member's_sign": {"agree": 2, "disagree": 0}, "on_each_pair's_order": {"agree": 0, "disagree": 0, "too_close_to_tell": 1}, "mean_difference": 0.115, "mean_absolute_difference_as_percent_of_the_mean_size": 35.9, "mean_absolute_difference_in_changes_between_members_as_percent_of_their_mean_size": null}}}, {"quantity": "the reaction energy, in eV", "methods_and_checks": ["Plane-wave PAW DFT on slabs in the DFT code, with no zero-point terms. A learned potential proposed the structures, r²SCAN+rVV10 converged them, and any other method is a single point on those. For five abstractions of H from silanes and germane by H or Br atoms in the gas, whose measured activation energies are 0.03 to 0.22 eV, r²SCAN+rVV10 and HSE06-D3(BJ) gave no barrier, and CCSD(T) on r²SCAN+rVV10's paths was 67% too low, so all missed our mark. The highest step of one atom's removal didn't predict the measured activation energies of eight whole etches of Si and SiO₂, and missed our mark. Three of those, all by halogens or their atoms, had a stage for which no path to a stable product was found, and the other five were off by 0.8 eV on average (about 80%). RPBE has no dispersion term, so can put a state that dispersion binds, as it does a large adsorbed molecule, far too high. The methods' agreement is therefore also counted without it. A value “on a cluster” is a hybrid's on the slab, corrected to the named method on a cluster that is cut from it, and so isn't independent of that hybrid's."], "members": [{"member": "Ge(100)-(2×1), with one Cl on each dimer atom; site 1; (*Ge)GeCl₃; bond to *Ge (a back bond)", "note": "Its own record lists a doubt. Earlier steps left its group in a pit, and the value includes the relief of any strain there. Its layer is crowded, and the value includes that strain or its relief.", "r²SCAN+rVV10": -2.71, "HSE06-D3(BJ)": -2.56, "rev-vdW-DF2": -2.66, "RPBE": -4.25}, {"member": "Si(100)-(2×1), with one Cl on each dimer atom; site 1; (*Si)SiCl₃; bond to *Si (a back bond)", "note": "Its own record lists a doubt. Earlier steps left its group in a pit, and the value includes the relief of any strain there. Its layer is crowded, and the value includes that strain or its relief.", "r²SCAN+rVV10": -3.85, "HSE06-D3(BJ)": -3.57, "rev-vdW-DF2": -3.64, "RPBE": -5.3}], "agreement": {"margin": 0.03, "all methods but RPBE": {"on_each_member's_sign": {"agree": 2, "disagree": 0}, "on_each_pair's_order": {"agree": 1, "disagree": 0}}, "all methods": {"on_each_member's_sign": {"agree": 2, "disagree": 0}, "on_each_pair's_order": {"agree": 1, "disagree": 0}}, "HSE06-D3(BJ) against r²SCAN+rVV10": {"on_each_member's_sign": {"agree": 2, "disagree": 0}, "on_each_pair's_order": {"agree": 1, "disagree": 0}, "mean_difference": 0.215, "mean_absolute_difference_as_percent_of_the_mean_size": 6.6, "mean_absolute_difference_in_changes_between_members_as_percent_of_their_mean_size": 11.4}, "rev-vdW-DF2 against r²SCAN+rVV10": {"on_each_member's_sign": {"agree": 2, "disagree": 0}, "on_each_pair's_order": {"agree": 1, "disagree": 0}, "mean_difference": 0.13, "mean_absolute_difference_as_percent_of_the_mean_size": 4.0, "mean_absolute_difference_in_changes_between_members_as_percent_of_their_mean_size": 14.0}, "RPBE against r²SCAN+rVV10": {"on_each_member's_sign": {"agree": 2, "disagree": 0}, "on_each_pair's_order": {"agree": 1, "disagree": 0}, "mean_difference": -1.49, "mean_absolute_difference_as_percent_of_the_mean_size": 45.6, "mean_absolute_difference_in_changes_between_members_as_percent_of_their_mean_size": 7.9}}}]}